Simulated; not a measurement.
{"formula": "In", "space_group": "P6_3/mmc", "property": "optical response and colour of a metal", "method": {"name": "r²SCAN", "program": "dft", "known_error": "In our tests on 21 metals, its reflectance near 633 nm missed the measured one by 4 percentage points in the median, but by 19 to 28 in copper, TiN and AuAl₂, and in an earlier test by 38 in VN."}, "notes": ["The spectrum is that of independent particles, without local fields or spin–orbit coupling. The free electrons' damping isn't calculated, but taken as 0.1 eV. The transitions between bands are smeared by 0.1 eV, and their lifetimes, which would smooth peaks and dips, are left out.", "A reflectance is a flat surface's at normal incidence, and the colour is that of its mirror reflection in daylight. They and ε are means over polarisations. The film is free-standing and has that mean ε, and the sunlight is AM1.5G. The sphere is far smaller than the wavelength, and a value for a range is a mean over photon energy.", "The lowest plasmon is taken as the first energy at which ε₁ rises through zero with an ε₂ under 2, or under 5 if that zero is sharp. The strongest peak of energy loss can lie far higher. Over 8 eV ε₁ often grazes zero, so the plasmon can be many eV wide, and another zero could have counted. Its energy hasn't been tested against measurement."], "caution": "The crystal's structure or ground state is in some doubt; see the notes after the results.", "structure": {"cell": {"a": 3.329, "c": 5.51}, "sites": [["In", "2c", "1/3", "2/3", 0.25]], "relaxed_in": "r²SCAN", "starting_structure": "a calculated one from the Open Quantum Materials Database"}, "values": {"unscreened_plasma_energy_of_free_electrons_eV": 10.39, "least_unscreened_plasma_energy_over_polarisations_eV": 10.21, "polarisation_of_plasmon_and_onset": "none, as they are those of the mean ε", "lowest_plasmon_eV": 11.03, "interband_onset_eV": null, "reflectance_percent": {"450 nm": 93, "550 nm": 93, "633 nm": 93, "650 nm": 93}, "permittivity_at_633_nm": {"ε1": -44, "ε2": 11}, "interband_ε2": {"0.5 eV": 71, "0.75 eV": 98, "1 eV": 52, "1.25 eV": 49, "1.5 eV": 28, "2 eV": 9.1, "3 eV": 2.8, "5 eV": 0.81}, "plasmonic_quality_−ε1/ε2_at_633_nm": 3.9, "colour_CIELAB": {"L*": 97, "a*": 0, "b*": 0, "C*": 0}, "sunlight_absorbed_by_an_opaque_piece_percent": 8, "daylight_through_a_10_nm_film_percent": 15, "width_of_hyperbolic_range_eV": 0.0, "absorption_of_a_small_sphere_in_water_um2_per_um3": {"400 to 700 nm": 2.7, "700 to 1350 nm": 0.75}, "mean_interband_ε2_from_800_to_2500_nm": 63}, "measured": ["Measured on In (I4/mmm): plasma energy 10.9 eV (unrestricted Drude plus two-Lorentz fit)."], "ground_state": {"method": "r²SCAN", "program": "dft", "energy_above_hull_meV_per_atom": 14, "magnetic_order": "none"}, "notes_on_the_results": {"notes": ["The free electrons' plasma energy is 10.39 eV (10.2 across c and 10.7 along c). With the transitions between bands, the lowest plasmon lies at 11.03 eV, where the mean ε₁ rises through zero and ε₂, with the free electrons' part, is 0.07.", "Up to 8 eV, the mean ε₂ of the transitions between bands has a local peak of 109 at 0.7 eV. It is already over 1 at 0.3 eV, the lowest energy that is looked at, so no onset is given. But it falls under 1 higher up. Counting only energies below 5 eV, it stays there longest from 4.62 eV, and that stretch lasts up to 20 eV, as far as is looked. A clear window, in which it stays under 1 just above the plasmon, is looked for only where the plasmon lies under 5 eV.", "The absorption of a small sphere of it in water has no strong, clear peak between 0.5 and 5 eV, but rises to 84 μm² per μm³ by 5 eV. The sphere's plasmon needs ε₁ near −3.5 and a small ε₂.", "The remaining notes are on the crystal's structure and ground state.", "Another structure of this formula, a measured one (COD 2100456) in space group I4/mmm, lies 13 meV per atom below the crystal."]}, "run_times": {"this_property": ["r²SCAN single point with independent-particle optics (2 atoms, 1,352 k-points, 32 bands, k·p interpolation between the k-points): 24 s on 4 vCPUs (AMD EPYC)."]}}